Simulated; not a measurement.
{"formula": "UPtGe", "space_group": "Pnma", "property": "altermagnetism and spin splitting", "method": {"name": "r²SCAN", "program": "dft", "known_error": "Its classing of a given order agreed with a second analysis for all 137 antiferromagnets in our tests, so it is as sure as the calculated order and structure."}, "notes": ["These values belong to the calculated collinear order, which may well not be the real one, and another order would have others.", "The values leave out spin–orbit coupling.", "The remaining notes are on the crystal's structure and ground state.", "A partly filled 5f shell has several states in r²SCAN, and a calculation can end in one that is up to 0.1 eV per atom above the lowest, with another gap and another ranking of the magnetic orders. In our tests, r²SCAN's volumes for metals with moments on uranium ran from 4% too small to 7% too large.", "The moments on uranium are the spins alone, without the orbital moment, which opposes the spin and is usually as large or larger. The real moments on uranium, and their order, may be quite different, and in many such metals they vanish.", "DFT can miss strong correlation in the 5f bands of uranium, so the real states at the Fermi level may be quite different.", "r²SCAN can give a metal moments that are too large, or that the real one lacks, and can choose the wrong order."], "structure": {"cell": {"a": 7.203, "b": 4.457, "c": 7.508}, "sites": [["U", "4c", 0.0078, 0.25, 0.2145], ["Pt", "4c", 0.2843, 0.25, 0.92], ["Ge", "4c", 0.1966, 0.25, 0.5881]], "relaxed_in": "r²SCAN", "starting_structure": "a calculated one from the Materials Project"}, "values": {"is_altermagnet": false, "largest_spin_moment_within_a_sphere_μB": 2.3, "best_other_order_less_best_altermagnet_meV_per_magnetic_atom": -88}, "ground_state": {"method": "r²SCAN", "program": "dft", "energy_above_hull_meV_per_atom": 0, "magnetic_order": "antiferromagnetic"}, "notes_on_the_results": {"notes": ["In the calculated order, spins are parallel out to 3.64 Å, and opposed in half of the U–U pairs at 3.92 Å and in all at 4.46 Å. The real crystal's pattern can be another.", "It isn't an altermagnet, since a translation takes one spin's atoms to the other's, which makes the two spins' bands the same at every k-point. Of the orders that were searched, the best altermagnet lies 88 meV per U higher. That compares the best order of each sort on the structure and k-points of the search's rougher runs, and so leaves out what each gains by relaxing."]}}